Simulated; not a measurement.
{"formula": "Ba4In2O", "space_group": "I4_1/amd", "property": "relaxed structure and formation energy", "method": {"name": "r²SCAN", "program": "dft", "known_error": "On alloys and other crystals with few anions or none in our tests, it missed measured formation enthalpies by 0.05 eV per atom and volumes by 1.5% on average. Its competing phases and elements may have used one too. Put on one zero, their energies agreed within 0.13 meV per atom in nine of ten, but about one magnetic run in fifty ended in another state."}, "notes": ["A learned potential took the relaxation's first steps, and DFT finished it. No distortion of lower symmetry was looked for, except any that an order of spins or orbitals brings, so the crystal may be unstable against one.", "The hull is built from a list of measured and predicted phases of these elements, in the same method. Most of those were relaxed by a learned potential and then loosely by DFT, which in a few left the potential's cell as it was.", "The states at the Fermi level are averaged over about 0.1 eV.", "A label such as Ba1 counts that element's sites, in the structure's order.", "The formation energy is relative to bcc Ba, tetragonal In and O₂ molecules."], "caution": "Some of these results are doubtful; see the notes after them.", "structure": {"origin_choice": 2, "cell": {"a": 5.516, "c": 30.759}, "sites": [["Ba", "8e", 0, 0.25, 0.131], ["Ba", "8e", 0, 0.25, 0.788], ["In", "8e", 0, 0.25, 0.287], ["O", "4a", 0, 0.75, 0.125]], "relaxed_in": "r²SCAN", "before_relaxation": {"source": "a calculated one, made by putting other elements into a structure from the Materials Project or the Crystallography Open Database and relaxing it with the learned potential PET-OMat", "space_group": "I4_1/amd", "origin_choice": 2, "cell": {"a": 5.529, "c": 31.819}, "sites": [["Ba", "8e", 0, 0.25, 0.1278], ["Ba", "8e", 0, 0.25, 0.7892], ["In", "8e", 0, 0.25, 0.2876], ["O", "4a", 0, 0.75, 0.125]]}}, "values": {"formation_energy_eV_per_atom": -1.156, "energy_above_hull_meV_per_atom": 10, "cohesive_energy_eV_per_atom": 3.41, "band_gap_eV": 0.0, "states_at_fermi_level_per_eV_per_atom": 0.07, "unenhanced_sommerfeld_coefficient_mJ_per_K2_per_mol_of_atoms": 0.18, "density_g_per_cm3": 5.64, "volume_Å3_per_atom": 33.42, "magnetic_order": "none", "dimensions_of_bonding": 3, "is_polar": false, "nearest_neighbours_Å": {"Ba–O": 2.68, "In–In": 3.58}, "neighbours": {"Ba1": "2 O at 2.76 Å (172° apart), 8 Ba (2 at 3.72, 4 at 3.92 and 2 at 3.97 Å) and 4 In (2 at 3.74 and 2 at 3.99 Å)", "Ba2": "1 O at 2.68 Å, 6 In (2 at 3.60 and 4 at 3.90 Å) and 4 Ba (2 at 3.62 and 2 at 3.72 Å)", "In": "2 In at 3.58 Å and 10 Ba at 3.60 to 3.99 Å [cuboctahedron]", "O": "6 Ba (2 at 2.68 and 4 at 2.76 Å) [OBa₆ octahedron, angles 86 to 94°]"}, "lowest_mixture_of_other_formulas": [{"formula": "Ba3InO", "space_group": "Pm-3m", "share_of_atoms": 0.714, "formation_energy_eV_per_atom": -1.4, "structure_is_from": "OQMD"}, {"formula": "BaIn", "space_group": "Cmcm", "share_of_atoms": 0.286, "formation_energy_eV_per_atom": -0.579, "structure_is_from": "the Materials Project"}], "energy_above_that_mixture_meV_per_atom": 10}, "notes_on_the_results": {"notes": ["Another structure of this formula, one from Alexandria in space group P2_1/m, lies 43 meV per atom above the crystal.", "No moments survive from a start with parallel spins.", "It has no gap, as the valence and conduction bands overlap, by at least 0.31 eV.", "Its bands, in r²SCAN, touch or overlap only slightly, and that functional can close a real gap."]}, "run_times": {"relaxation_and_ground_state": ["The learned potential PET-MAD, first guess at the structure, which DFT may not use (14 atoms): 16 s on 4 vCPUs (AMD EPYC).", "r²SCAN single point, 4 runs (14 atoms): from 16 s (100 k-points, light settings) to 29 s (100 k-points, spin-polarised, light settings) on 4 vCPUs (AMD EPYC), summing to 95 s.", "r²SCAN relaxation (14 atoms, 100 k-points, 5 steps): 13 s on 16 vCPUs (AMD EPYC).", "r²SCAN single point with band energies, 2 runs (14 atoms, 100 k-points): 22 s (bands at 65 k-points) and 36 s (bands at 199 k-points) on 16 vCPUs (AMD EPYC).", "r²SCAN single point with band energies (14 atoms, 100 k-points, bands at 19 k-points): 26 s on 4 vCPUs (AMD EPYC).", "Together these used 28 vCPU-minutes."]}}